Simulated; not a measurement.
{"formula": "TlSb4F13", "space_group": "I-4", "property": "lattice thermal conductivity", "of": {"temperature_K": 300}, "method": {"name": "the phonons' Boltzmann equation with three-phonon, four-phonon and isotope scattering, and wave-like tunnelling between branches, on forces from r²SCAN", "program": "The DFT code, phono3py 4.13 and FourPhonon 1.3, with our own scripts for the force constants", "known_error": "In our tests near 300 K, some in PBEsol, crystals that were too anharmonic for this method or had imaginary modes came out at 0.3 to 4 times the measured value."}, "notes": ["An element's sites are numbered in the order in which the structure lists them.", "Wavevectors q are in the reciprocal axes of the conventional cell.", "The vibrations are calculated without spin–orbit coupling, which can shift them with such heavy atoms.", "The remaining notes are on the crystal's structure and ground state.", "Without spin–orbit coupling, the gap in r²SCAN of a halide of Tl or Pb is typically about 10% too narrow."], "caution": "Some of these results are doubtful; see the notes after them.", "structure": {"cell": {"a": 9.559, "c": 6.564}, "sites": [["Tl", "2a", 0, 0, 0], ["Sb", "8g", 0.0218, 0.3003, 0.4958], ["F", "2c", 0, 0.5, 0.25], ["F", "8g", 0.0736, 0.8489, 0.6542], ["F", "8g", 0.0813, 0.3676, 0.904], ["F", "8g", 0.0993, 0.7653, 0.2774]], "relaxed_in": "r²SCAN", "starting_structure": "a measured one from the Crystallography Open Database"}, "values": {"conductivity_W_per_m_K": null}, "ground_state": {"method": "r²SCAN", "program": "dft", "energy_above_hull_meV_per_atom": 0, "magnetic_order": "none"}, "notes_on_the_results": {"notes": ["The conductivity isn't settled, since at 300 K the calculated widths of its phonons are on average 28.8% of their frequencies, counting none as over 100%, and we trust this perturbation theory only up to 8%. Without four-phonon scattering, whose calculated rates are unsure once they are so high, the mean width would be 17.2%. The fitted force constants give no imaginary phonon.", "The solution itself came to 0.50 W/(m K), as a mean over directions. That and the figures below may be far off, and count as no values. In our tests, crystals that were too anharmonic mostly came out at 0.4 to 0.9 times their measured conductivities, but CuI at 4 times. The force constants were fitted to the forces in 78 randomly displaced supercells, with Born charges found by perturbation theory with r²SCAN.", "By direction, the solution came to 0.51 W/(m K) in the plane of a and b, and 0.50 along c.", "The heat capacity is 2.18 MJ/(m³ K). In displacements as large as classical thermal motion's, the cubic forces are 19% of the harmonic ones. The strongest bonds set that figure, which says little of a loosely held atom. Over all the modes, most of which carry little heat, the phonons' widths are on average 28.8% of their frequencies, and would be 17.2% without four-phonon scattering. Four-phonon collisions make 34% of the scattering of those that carry the heat.", "Half of the heat is carried by phonons below 44 cm⁻¹, and nine tenths below 467, in a spectrum that reaches 579 and whose widest gap runs from 296 to 446. Half is carried by free paths of over 0.20 nm, in modes that hold 5.0% of the heat capacity. Half is carried by phonons that are faster than 0.83 km/s, and half by those that live longer than 0.29 ps. These medians follow whichever modes still carry the heat, so more scattering can raise them.", "By frequency, in steps of 100 cm⁻¹ from zero, the shares of the heat are 59, 18, 11, 0, 4 and 8%. By branch, counted from the lowest at each wavevector, the first 6 carry 23, 15, 6, 3, 3 and 3%, and the other 48 together 48%.", "These are the 8 modes with the largest shares of the heat on this mesh of 350 wavevectors, each with its number of equivalent wavevectors, its frequency, speed and lifetime, and their joint share: branch 1 at q = (1/5, 0, 0), ×4, 2 cm⁻¹, 4.7 km/s, 0.95 ps, 12.5%; branch 2 at q = (1/5, 0, 0), ×4, 10 cm⁻¹, 1.4 km/s, 3.3 ps, 3.9%; branch 1 at q = (1/5, 0, 1/7), ×8, 12 cm⁻¹, 1.5 km/s, 1.0 ps, 2.6%; branch 2 at q = (0, 0, 1/7), ×2, 12 cm⁻¹, 1.5 km/s, 3.0 ps, 2.1%; branch 1 at q = (0, 0, 1/7), ×2, 12 cm⁻¹, 1.5 km/s, 3.0 ps, 2.1%; branch 2 at q = (1/5, 1/5, 0), ×4, 14 cm⁻¹, 1.4 km/s, 1.8 ps, 1.9%; branch 3 at q = (1/5, 0, 0), ×4, 17 cm⁻¹, 2.4 km/s, 0.53 ps, 1.9%; branch 2 at q = (1/5, 0, 1/7), ×8, 15 cm⁻¹, 1.4 km/s, 0.79 ps, 1.7%. The modes nearest Γ also stand for the longer waves that the mesh misses, so their shares, and those of the lowest frequencies, depend on the mesh. The four-phonon rates are sampled at random, so the lifetime and share of a mode that is scattered mostly that way can be far off.", "It would be 8% higher without four-phonon scattering, the same with one isotope of each element, and the same by relaxation times, which treat every collision as resisting the flow. Tunnelling between modes gives 91% of it, or 0.46 W/(m K), which is left out of the shares of the heat above. In grains of 100 nm, whose walls scatter every phonon, it is 0.50 W/(m K), or 100% as much. That includes 0.46 W/(m K) of tunnelling, which was calculated again with the walls' scattering added to the modes' widths. Of the heat in those grains, tunnelling aside, half is carried below 47 cm⁻¹ and nine tenths below 468, and the lowest three branches carry 43%. Tunnelling isn't calculated again for the mean values without four-phonon scattering and with one isotope of each element, but is held at 0.46 W/(m K).", "By the fitted force constants, the lowest optical mode at Γ is 26 cm⁻¹, with 49% of its kinetic energy on F (22% on F1 and 19% on F3), 30% on Sb and 21% on Tl; and the lowest mode of the waves that double the cell, at q = (1/2, 1/2, 0), is 17 cm⁻¹, with 51% of its kinetic energy on Sb, 29% on Tl and 20% on F. Under 40 cm⁻¹ the fit can be off by tens of cm⁻¹, and can hide a weak instability. A mode can be low because its atoms are heavy, so these shares needn't show which atom is held most loosely.", "At 300 K its phonons are strongly damped. Heat then also shifts their frequencies, which is left out, and can change the value by a third or more.", "A separate calculation of its harmonic spectrum, by frozen waves, found no imaginary mode at its own wavevectors."]}, "run_times": {"this_property": ["Drawing of randomly displaced supercells: 2 s on 4 vCPUs (Intel Xeon).", "r²SCAN single point, 70 runs: from 8 s (54 atoms, 2×2×2 k-mesh) to 26 s (90 atoms, 2×2×2 k-mesh) on 16 vCPUs, summing to 16 min.", "r²SCAN single point, 12 runs: from 17 s to 24 s (both of those: 54 atoms, 4 k-points) on 4 vCPUs (AMD EPYC), summing to 4.1 min.", "r²SCAN DFPT permittivity and Born charges with their ground state (18 atoms, 32 k-points, further k-points of its own for the field's response): 10 s on 16 vCPUs (AMD EPYC).", "phono3py and FourPhonon, phonon Boltzmann transport with three-phonon scattering and randomly sampled four-phonon processes, after a fit of force constants to given forces (18 atoms, 350 three-phonon q-points): 7.7 min on 16 vCPUs (Intel Xeon).", "Together these used 6.7 vCPU-hours."]}}